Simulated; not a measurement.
{"formula": "Sc4Ag3Al", "space_group": "P4/mmm", "property": "Bader charges", "method": {"name": "r²SCAN, with Bader's analysis of the density", "program": "our DFT code", "known_error": "In our tests on over 100 crystals, our DFT code's and VASP's mean charges of an element differed by 0.01 e in the median, and by about 0.3 e at most, in perchlorates, where our DFT code's match a calculation with all the electrons."}, "notes": ["Sites are numbered by element in the order of the structure's list, and are given only where an element's atoms differ by 0.05 e or more.", "A Bader charge is not an oxidation state: in a salt it's usually smaller, and in an alloy it also counts how the atoms share the space.", "Our own script averages the atoms' charges, and gives any maximum of the density on a bond between two like atoms of a non-metal or metalloid to those atoms.", "Electrons between the atoms, as in an electride, count as an atom's unless the density has a maximum there."], "structure": {"cell": {"a": 3.416, "c": 13.573}, "sites": [["Sc", "2g", 0, 0, 0.1253], ["Sc", "2g", 0, 0, 0.3752], ["Ag", "1c", 0.5, 0.5, 0], ["Ag", "2h", 0.5, 0.5, 0.2539], ["Al", "1d", 0.5, 0.5, 0.5]], "relaxed_in": "r²SCAN", "starting_structure": "a calculated one from the Alexandria database"}, "values": {"mean_charges_e": {"Sc": 1.49, "Ag": -1.55, "Al": -1.33}, "charges_of_unlike_sites_e": {"Sc1": 1.55, "Sc2": 1.44}, "mean_basin_volumes_Å3": {"Sc": 12.2, "Ag": 27.6, "Al": 26.7}}, "ground_state": {"method": "r²SCAN", "program": "our DFT code", "energy_above_hull_meV_per_atom": 1, "magnetic_order": "none"}, "run_times": {"this_property": ["Our DFT code, r²SCAN single point with Bader charges (8 atoms, 600 k-points): 19 s on 4 vCPUs (AMD EPYC)."]}}